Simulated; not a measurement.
{"formula": "CsHoZnTe3", "space_group": "Cmcm", "property": "relaxed structure and ground state", "method": {"name": "MS2", "program": "VASP 6.6.1", "in_general": "The crystal is relaxed with density functional theory in VASP, a plane-wave PAW code, using MS2, a meta-GGA functional, with spin. DFT starts from a learned potential's guess (PET-MAD or PET-OMat) where that lies near the starting structure, and from the starting structure too where the guess goes far. A few collinear magnetic orders are tried wherever a moment survives, and the relaxation keeps the starting symmetry unless such an order lowers it. All this is at 0 K, for perfectly ordered crystals, without zero-point energy, spin–orbit coupling, a Hubbard U or long-range dispersion forces. VASP gives the energies, forces and stresses, and our own optimiser moves the atoms and the cell, with the stress corrected for the finite cutoff. In our tests, runs on one structure settled in states up to 0.17 eV per atom apart, and volumes were up to 8% too small.", "caveats": ["Holding 4f in the core can leave false steps in formation energy against La and Lu, which keep it in the valence. We haven't measured them in MS2. A frozen 4f shell overstates the lanthanides' contraction. In our r²SCAN tests against measured cells, insulators' volumes were typically 2% too large with Pr or Nd and 1 to 2% too small with Dy to Tm, against 0.5% too large with Y, La or Lu.", "Spin–orbit coupling, which is left out, may narrow this gap. In our tests on 257 tellurides, pooled over methods from PBE and r²SCAN to hybrids and G₀W₀, it took 0.2 eV off the gap in the median, and up to 0.6.", "Our PAW files hold the 4f electrons of Ho in the core, as those of a trivalent ion, so its 4f moments and levels are left out unless a method treats that shell by name."]}, "notes": ["Ho is calculated as trivalent, with its 4f electrons held in the core, so their moment and levels are left out.", "Holding 4f in the core can leave false steps in formation energy against La and Lu, which keep it in the valence. We haven't measured them in MS2. A frozen 4f shell overstates the lanthanides' contraction. In our r²SCAN tests against measured cells, insulators' volumes were typically 2% too large with Pr or Nd and 1 to 2% too small with Dy to Tm, against 0.5% too large with Y, La or Lu."], "structure": {"cell": {"a": 4.364, "b": 17.123, "c": 11.543}, "sites": [["Cs", "4c", 0, 0.2531, 0.25], ["Ho", "4a", 0, 0, 0], ["Zn", "4c", 0, 0.5359, 0.25], ["Te", "4c", 0, 0.9407, 0.25], ["Te", "8f", 0, 0.3815, 0.5585]], "relaxed_in": "MS2", "starting_structure": "a measured one from the Crystallography Open Database", "before_relaxation": {"space_group": "Cmcm", "cell": {"a": 4.376, "b": 16.721, "c": 11.582}, "sites": [["Cs", "4c", 0, 0.2555, 0.25], ["Ho", "4a", 0, 0, 0], ["Zn", "4c", 0, 0.5397, 0.25], ["Te", "4c", 0, 0.9411, 0.25], ["Te", "8f", 0, 0.3776, 0.556]]}}, "values": {"volume_Å3_per_atom": 35.94, "density_g_per_cm3": 5.75, "formation_energy_eV_per_atom": -1.124, "band_gap_eV": 1.48, "least_direct_gap_eV": 1.48, "magnetic_order_without_4f_moments": "none"}, "measured": ["Measured at 153 K: a = 4.376 Å, b = 16.721 Å and c = 11.582 Å (Yao et al., Inorganic Chemistry, 2004; COD 4312035). The relaxed volume is 1.8% larger. In the measured cell, the relaxed fractional coordinates put every atom within 0.08 Å of its measured place."], "notes_on_the_results": {"notes": ["Relaxed CsHoZnTe₃: space group Cmcm, 12 atoms in the primitive cell, 35.94 Å³ per atom, 5.75 g/cm³", "Neighbours: Cs has 8 Te (4 at 3.87, 2 at 3.88 and 2 at 4.19 Å). Ho has 6 Te (4 at 3.05 and 2 at 3.06 Å) [HoTe₆ octahedron]. Zn has 4 Te (2 at 2.62 and 2 at 2.72 Å) [ZnTe₄ tetrahedron, angles 106 to 115°]. Te1 has 2 Zn at 2.72 Å (106° apart), 2 Ho at 3.06 Å and 2 Cs at 3.88 Å. Te2 has 1 Zn at 2.62 Å, 2 Ho at 3.05 Å and 3 Cs (2 at 3.87 and 1 at 4.19 Å). The shortest Ho–Zn distance is 3.67 Å.", "Formation energy: −1.124 eV per atom, from bcc Cs (space group Im-3m), hcp Ho (space group P6_3/mmc), hcp Zn (space group P6_3/mmc) and trigonal Te (space group P3_121).", "Magnetism: no moments survive from a start with parallel spins. Ho's 4f moment is left out, since its 4f electrons are held in the core.", "Band gap (MS2): 1.48 eV, direct, at Γ. Spin–orbit coupling, which is left out, may narrow this gap. In our tests on 257 tellurides, pooled over methods from PBE and r²SCAN to hybrids and G₀W₀, it took 0.2 eV off the gap in the median, and up to 0.6."]}, "run_times": {"this_calculation": ["VASP, MS2 single point (12 atoms, 20 k-points, spin-polarised, light settings): 8.6 min on 4 vCPUs (AMD EPYC).", "The learned potential PET-OMat, finite-difference Hessian to precondition DFT's relaxation, 2 runs (12 atoms): 11 to 12 s each on 4 vCPUs (AMD EPYC).", "VASP, MS2 relaxation, 2 runs (12 atoms, 3 steps): 14 min (81 k-points) and 14 min (20 k-points) on 16 vCPUs (AMD EPYC).", "VASP, MS2 single point with band energies (12 atoms, 24 k-points, bands at 52 k-points): 12 min on 16 vCPUs (AMD EPYC).", "Together these used 11 vCPU-hours."]}}